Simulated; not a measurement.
{"formula": "K2ZnSb(SH)S3", "space_group": "P-1", "property": "point defect", "of": {"defect": "H vacancy"}, "method": {"name": "HSE06 supercell at one k-point, with the atoms held where r²SCAN left them after a search in PBEsol, and corrected for its size", "program": "VASP 6.6.1, with our DFT code for the band gap and the permittivities, and pydefect 0.10.1 for the correction"}, "notes": ["Charges from +1 to −3 were calculated, in a supercell of 54 atoms whose images lie 10.6 Å apart. There, at one mean-value k-point, away from Γ, VASP relaxed ten defect structures with PBEsol, and then, with r²SCAN, the best at each charge that the defect held. A relaxation stops, often at its first step in the second functional, once it is predicted to gain under 4 meV more in the first or 8 meV in the second, and that gain is counted. One that runs out of steps may have up to 50 meV left. The size correction (after Kumagai and Oba) uses a static permittivity of 6.4 to 9.7 by axis.", "Only the nearest neighbours are listed, so longer bonds may be left out.", "The remaining notes are on the crystal's structure and ground state.", "The gap in r²SCAN is typically 20 to 30% too narrow, by our tests."], "caution": "Some of these results are doubtful; see the notes after them.", "values": {"host_band_gap_eV": 3.69, "stable_charges": null, "transition_levels": [{"charges": "+1/-1", "above_valence_band_eV": null, "below_conduction_band_eV": null}, {"charges": "-1/-3", "above_valence_band_eV": null, "below_conduction_band_eV": null}]}, "structure": {"cell": {"a": 7.101, "b": 7.383, "c": 8.703, "alpha": 78.2, "beta": 89.04, "gamma": 86.51}, "sites": [["K", "2i", 0.205, 0.154, 0.0563], ["K", "2i", 0.268, 0.8866, 0.5828], ["Zn", "2i", 0.2617, 0.6241, 0.2147], ["Sb", "2i", 0.2523, 0.395, 0.6188], ["H", "2i", 0.4009, 0.6319, 0.9069], ["S", "2i", 0.0062, 0.8049, 0.2948], ["S", "2i", 0.2192, 0.6129, 0.9501], ["S", "2i", 0.3041, 0.3216, 0.3589], ["S", "2i", 0.4956, 0.1804, 0.7573]], "relaxed_in": "r²SCAN", "starting_structure": "a calculated one from the Open Quantum Materials Database"}, "ground_state": {"method": "r²SCAN", "program": "our DFT code", "energy_above_hull_meV_per_atom": 0, "magnetic_order": "none"}, "notes_on_the_results": {"notes": ["VASP then ran HSE06 on four of the defect's structures and on the perfect cell, with the atoms held. Those are the states that were stable in r²SCAN or might become so, and the hybrid hasn't tested any other charge. The valence-band top is the perfect cell's highest level, moved by r²SCAN's step from its k-point to the true top, and the gap of 3.7 eV is HSE06's by our DFT code. These values leave out spin–orbit coupling, which narrows the ground state's gap by 0.03 eV.", "The study in r²SCAN has these doubts. At a charge of −3, but for the move of the conduction-band bottom to HSE06's, electrons are bound hardly more deeply than in the perfect crystal, if at all, and may lie on the host. So that charge isn't counted. Whether a charge more positive than −2 is stable isn't known, since that turns on an energy that this method can't give. Whether a charge more negative than −2 is stable isn't known, since that turns on an energy that this method can't give. The hybrid ran only on its structures, so a level beside a charge of −3 isn't settled here either.", "As the Fermi level rises through the gap, the defect's charge seems to go from +1 to −1, then −3. (+1/−1) isn't settled, and came out 1.28 eV above the valence-band top and 2.41 eV below the conduction-band bottom. It takes more than one electron at once, but there the charge 0 lies 0.09 eV higher, so near that a negative U isn't shown. (−1/−3) isn't settled: at a charge of −2, the search for a trapped hole found only one that has at most a quarter of its orbital on any one atom, and whose depth this method can't give. Such a carrier can still be a small polaron that one atom shares with its neighbours. By r²SCAN or r²SCAN+rVV10, with the self-interaction taken out, most that we examined had over two thirds of their orbital on seven atoms. Whatever that state's energy, the charges −1 and −3 cross 3.28 eV above the valence-band top and 0.41 eV below the conduction-band bottom. The charge of −1 may not be stable at all, since the state at a charge of −2 may lie lower.", "Counting from the valence-band top, the study from r²SCAN's energies, in the same gap, has (+1/0) at 1.13 eV; (0/−1) at 1.20 eV; (−1/−3) unsettled at 3.23 eV. Not all of that study's levels are settled.", "At a charge of −1, its nearest S (at first 1.35 Å away) moves about 0.2 Å inwards. At a charge of −3, its nearest S (at first 1.35 Å away) moves about 0.2 Å inwards, and two Sb have formed a bond of 2.94 Å. At a charge of +1, one S atom nearby moves 1.2 Å, and then has 1 Sb at 2.30 Å.", "HSE06 often makes so wide a gap too narrow, by a few tenths of an eV or, in the widest, by over 2 eV, so levels may lie further from one edge or both than is given, and one just inside the true gap may be missed."], "on_the_method": {"known_error": "This sort of defect wasn't checked systematically, but donors' levels deeper than 0.1 eV were 0.3 eV from measured ones on average, and anion vacancies' 0.5 eV."}}, "run_times": {"this_property": ["Our DFT code, r²SCAN single point (18 atoms, 24 k-points): 14 s on 4 vCPUs (AMD EPYC).", "Our DFT code, HSE06 single point with band energies (18 atoms, 18 k-points, bands at 5 k-points): 3.5 min on 16 vCPUs (AMD EPYC).", "Our DFT code, r²SCAN single point with band energies (18 atoms, 48 k-points, bands at 4 k-points): 6 s on 16 vCPUs (AMD EPYC).", "Our DFT code, r²SCAN DFPT Γ-point phonons, permittivity and Born charges with their ground state (18 atoms, 24 k-points, further k-points of its own for the field's response): 75 s on 16 vCPUs (AMD EPYC).", "pydefect, finite-size charge corrections, 39 runs: 2 to 5 s each on 4 vCPUs, summing to 1.8 min.", "Its runs, timed or not, include those on the perfect crystal, and the semilocal search for the defect's structures."]}}